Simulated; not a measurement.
{"formula": "C30H24CoN4O14", "space_group": "P-1", "property": "relaxed structure and formation energy", "method": {"name": "r²SCAN+rVV10", "program": "dft", "known_error": "On molecular and organic crystals with hydrogen in our tests, none with a Hubbard U, it put 14 formation energies 0.1 eV per atom below their measured enthalpies, and made volumes 5% too small, on average. Its competing phases and elements may have used any of our builds. Put on one zero, their energies agreed within 0.13 meV per atom in nine of ten, but about one magnetic run in fifty ended in another state."}, "notes": ["The hull is built from a list of measured and predicted phases of these elements, in the same method. Most of those were relaxed by a learned potential and then loosely by DFT, which in a few left the potential's cell as it was.", "In our tests the cohesive energies of 22 transition metals missed by 0.4 eV per atom on average, and a compound carries its elements' errors in proportion.", "The formation energy leaves out zero-point energy, which matters with so much hydrogen.", "An organic compound can lie far above the hull and still keep, since its bonds change only over high barriers.", "The groups are judged by their atoms' distances, and leave out bonds to metals.", "A label such as N1 counts that element's sites, in the structure's order.", "The formation energy is relative to N₂ molecules, H₂ molecules, ferromagnetic fcc Co (lower in r²SCAN+rVV10 than its usual form), graphite and O₂ molecules.", "Our list of phases has no other structure of this formula, so none was compared.", "Without a U, the gap in r²SCAN+rVV10 of a compound with moments on an open d shell can be several times too narrow.", "r²SCAN+rVV10 can choose the wrong magnetic order, or give one to a crystal that really has none."], "caution": "Some of these results are doubtful; see the notes after them.", "values": {"formation_energy_eV_per_atom": -0.329, "energy_above_hull_meV_per_atom": 290, "cohesive_energy_eV_per_atom": 5.14, "band_gap_eV": 0.96, "gap_is_direct": false, "least_direct_gap_eV": 0.97, "density_g_per_cm3": 1.78, "volume_Å3_per_atom": 9.23, "magnetic_order": "ferromagnetic", "kind_of_order_is_decided_in_this_method": false, "net_moment_μB_per_formula_unit": 3.0, "covalent_groups_of_non_metals_per_formula_unit": {"C10H8N2O2": 2, "C10H4O8": 1, "H2O": 2}, "dimensions_of_bonding": 1, "is_polar": false, "nearest_neighbours_Å": {"H–O": 0.99, "H–C": 1.08, "C–O": 1.22, "N–O": 1.31, "C–C": 1.37, "Co–O": 2.05}, "neighbours": {"N1 and N2": "1 O at 1.31 Å and 2 C at 1.35 to 1.36 Å", "H1, H2, H4, H7, H8, H9, H10, H11 and H12": "1 C at 1.08 to 1.09 Å", "H3, H5 and H6": "1 O at 0.99 to 1.01 Å, facing 1 O at 1.55 to 1.72 Å (O–H···O 163 to 173°)", "Co": "6 O (2 at 2.05, 2 at 2.06 and 2 at 2.11 Å) [CoO₆ octahedron, angles 86 to 94°]", "C1, C7, C10, C13 and C14": "1 H at 1.08 to 1.09 Å and 2 C at 1.37 to 1.40 Å (C–C–C 120 to 121°)", "C2, C4, C11 and C15": "3 C at 1.39 to 1.51 Å", "C3 and C5": "2 O at 1.22 to 1.32 Å (125 to 127° apart) and 1 C at 1.49 to 1.51 Å", "C6, C8, C9 and C12": "1 H at 1.08 Å, 1 N at 1.35 to 1.36 Å and 1 C at 1.37 to 1.38 Å (N–C–C 120 to 121°)", "O1": "1 C at 1.26 Å and 1 Co at 2.06 Å (C–O–Co 128°)", "O2": "1 H at 1.01 Å and 1 C at 1.32 Å", "O3": "1 N at 1.31 Å and 1 Co at 2.05 Å (N–O–Co 117°)", "O4 and O7": "1 C at 1.22 to 1.25 Å", "O5": "2 H at 0.99 Å (107° apart) and 1 Co at 2.11 Å", "O6": "1 N at 1.31 Å"}, "lowest_mixture_of_other_formulas": [{"formula": "C", "share_of_atoms": 0.365}, {"formula": "(NH4)4(CO3)(HCO3)2·H2O", "space_group": "Fmm2", "share_of_atoms": 0.338, "formation_energy_eV_per_atom": -0.915, "structure_is_from": "the Materials Project"}, {"formula": "NH4HCO3", "space_group": "Pccn", "share_of_atoms": 0.183, "formation_energy_eV_per_atom": -0.965, "structure_is_from": "the Materials Project"}, {"formula": "H2O", "space_group": "R-3", "share_of_atoms": 0.082, "formation_energy_eV_per_atom": -1.067, "structure_is_from": "the Materials Project"}, {"formula": "Co3O4", "space_group": "Fd-3m", "share_of_atoms": 0.032, "formation_energy_eV_per_atom": -1.409, "structure_is_from": "the Materials Project"}], "energy_above_that_mixture_meV_per_atom": 290}, "structure": {"cell": {"a": 7.36, "b": 9.43, "c": 10.712, "alpha": 112.15, "beta": 92.29, "gamma": 99.98}, "sites": [["N", "2i", 0.2284, 0.9768, 0.2155], ["N", "2i", 0.3347, 0.5254, 0.1337], ["H", "2i", 0.0514, 0.2701, 0.5439], ["H", "2i", 0.063, 0.8458, 0.2989], ["H", "2i", 0.1547, 0.4527, 0.8982], ["H", "2i", 0.215, 0.0064, 0.5355], ["H", "2i", 0.2283, 0.0655, 0.8624], ["H", "2i", 0.2399, 0.2316, 0.981], ["H", "2i", 0.2365, 0.365, 0.2149], ["H", "2i", 0.3847, 0.5379, 0.4473], ["H", "2i", 0.4085, 0.109, 0.1391], ["H", "2i", 0.4117, 0.1142, 0.7115], ["H", "2i", 0.4286, 0.6958, 0.0615], ["H", "2i", 0.4245, 0.7187, 0.6364], ["Co", "1a", 0, 0, 0], ["C", "2i", 0.0273, 0.3709, 0.525], ["C", "2i", 0.0447, 0.6498, 0.6041], ["C", "2i", 0.0743, 0.8087, 0.7181], ["C", "2i", 0.0735, 0.5193, 0.6287], ["C", "2i", 0.1656, 0.5402, 0.7631], ["C", "2i", 0.1756, 0.9458, 0.3239], ["C", "2i", 0.2624, 0.0371, 0.4525], ["C", "2i", 0.3197, 0.4806, 0.2393], ["C", "2i", 0.3729, 0.0952, 0.2314], ["C", "2i", 0.4021, 0.58, 0.3666], ["C", "2i", 0.4065, 0.1655, 0.4739], ["C", "2i", 0.4288, 0.6697, 0.1516], ["C", "2i", 0.4608, 0.1899, 0.3585], ["C", "2i", 0.4851, 0.2288, 0.722], ["C", "2i", 0.4957, 0.2709, 0.6097], ["O", "2i", 0.0045, 0.1889, 0.1785], ["O", "2i", 0.0823, 0.4379, 0.8101], ["O", "2i", 0.1385, 0.8908, 0.0953], ["O", "2i", 0.1657, 0.9239, 0.7014], ["O", "2i", 0.2459, 0.1218, 0.9621], ["O", "2i", 0.2586, 0.4254, 0.0131], ["O", "2i", 0.306, 0.6383, 0.8185]], "relaxed_in": "r²SCAN+rVV10", "before_relaxation": {"source": "a measured one from the Crystallography Open Database", "space_group": "P-1", "cell": {"a": 7.652, "b": 9.522, "c": 10.763, "alpha": 112.02, "beta": 92.83, "gamma": 100.95}, "sites": [["N", "2i", 0.2306, 0.9796, 0.2168], ["N", "2i", 0.3339, 0.5295, 0.1334], ["H", "2i", 0.055, 0.287, 0.541], ["H", "2i", 0.077, 0.867, 0.302], ["H", "2i", 0.149, 0.453, 0.878], ["H", "2i", 0.225, 0.015, 0.521], ["H", "2i", 0.229, 0.077, 0.883], ["H", "2i", 0.232, 0.22, 0.979], ["H", "2i", 0.243, 0.391, 0.218], ["H", "2i", 0.382, 0.546, 0.431], ["H", "2i", 0.403, 0.111, 0.154], ["H", "2i", 0.427, 0.133, 0.713], ["H", "2i", 0.431, 0.695, 0.077], ["H", "2i", 0.442, 0.735, 0.634], ["Co", "1a", 0, 0, 0], ["C", "2i", 0.0315, 0.3743, 0.524], ["C", "2i", 0.043, 0.6487, 0.6045], ["C", "2i", 0.0729, 0.8083, 0.7174], ["C", "2i", 0.076, 0.5211, 0.6279], ["C", "2i", 0.1691, 0.5425, 0.7615], ["C", "2i", 0.1786, 0.9491, 0.3232], ["C", "2i", 0.2647, 0.0389, 0.4511], ["C", "2i", 0.3164, 0.4854, 0.2377], ["C", "2i", 0.3733, 0.0956, 0.2336], ["C", "2i", 0.3983, 0.584, 0.3643], ["C", "2i", 0.4077, 0.1641, 0.4741], ["C", "2i", 0.4287, 0.6716, 0.1521], ["C", "2i", 0.461, 0.1879, 0.3602], ["C", "2i", 0.4869, 0.2284, 0.722], ["C", "2i", 0.4985, 0.2693, 0.6112], ["O", "2i", 0.0063, 0.1881, 0.1819], ["O", "2i", 0.0894, 0.4404, 0.8073], ["O", "2i", 0.1428, 0.8927, 0.0944], ["O", "2i", 0.1658, 0.9206, 0.7014], ["O", "2i", 0.2368, 0.1249, 0.9635], ["O", "2i", 0.2591, 0.4282, 0.0111], ["O", "2i", 0.3042, 0.6404, 0.8165]]}}, "measured": ["Measured at an unlisted temperature: a = 7.652 Å, b = 9.522 Å, c = 10.763 Å, α = 112.02°, β = 92.83° and γ = 100.95° (Fabelo et al., CrystEngComm, 2007; COD 7202929). The relaxed volume is 4.8% smaller. In the measured cell, the relaxed fractional coordinates put every atom but H within 0.09 Å of its measured place, and every H within 0.24 Å. A measured place of H is often rough, above all where it was found with X-rays, which hardly see H and put it too near the atom that it is bonded to."], "notes_on_the_results": {"notes": ["DFT reaches this structure both by itself and after a learned potential has taken the relaxation's first steps. No distortion of lower symmetry was looked for, except any that an order of spins or orbitals brings, so the crystal may be unstable against one.", "Another state ties with parallel spins, which are shown by convention.", "The strongest bonds, judged by their lengths, form chains, and the shortest contact between those is H–O at 1.55 Å. Between atoms other than H it is O–O at 2.54 Å.", "The magnetic order is undecided, since the lowest states are too close to rank with confidence. The spins lie 7.4 Å or more apart and hardly couple, so they would be paramagnetic at all but the lowest temperatures.", "The band gap is indirect, from the zone-boundary point k = (0, 0.5, −0.5) to the zone-boundary point k = (0.5, −0.5, 0). Both edges of the gap belong to the minority spin. The least direct gap within one spin lies at the zone-boundary point k = (0.5, −0.5, 0). Here k is in the reciprocal axes of the conventional cell."]}, "run_times": {"relaxation_and_ground_state": ["The learned potential PET-OMat, first guess at the structure, which DFT may not use (73 atoms): 41 s on 4 vCPUs (AMD EPYC).", "r²SCAN+rVV10 single point, 21 runs: from 13 s (73 atoms, 24 k-points, light settings) to 2.0 min (73 atoms, 96 k-points, spin-polarised) on 16 vCPUs (AMD EPYC), summing to 17 min.", "r²SCAN+rVV10 relaxation, 13 runs: from 34 s (73 atoms, 18 k-points, spin-polarised, 2 steps) to 6.7 min (73 atoms, 36 k-points, spin-polarised, 22 steps) on 16 vCPUs (AMD EPYC), summing to 30 min.", "r²SCAN+rVV10 single point with band energies, 3 runs (73 atoms, 80 k-points, spin-polarised): from 1.8 min (bands at 15 k-points) to 3.0 min (bands at 140 k-points) on 16 vCPUs (AMD EPYC), summing to 6.9 min.", "Together these used 14 vCPU-hours."]}}